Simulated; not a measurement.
{"formula": "Pd3Cu3Zn2", "space_group": "Pmmm", "property": "electric field gradients and quadrupole couplings", "method": {"name": "r²SCAN", "program": "our DFT code", "known_error": "In our tests on 74 crystals, 83 quadrupole couplings of various elements lay typically 10% from the measured ones, and within 25% four times in five, though small ones can be far off."}, "notes": ["The gradients are for atoms at rest. Vzz is the tensor's principal value of largest size. A coupling is the size of eQVzz/h, for the isotope's tabulated quadrupole moment Q (Stone, IAEA, INDC(NDS)-0833, 2021). A site's number counts its element's sites in the structure's order."], "caution": "Some of these results are doubtful; see the notes after them.", "structure": {"cell": {"a": 3.878, "b": 3.978, "c": 6.853}, "sites": [["Pd", "1a", 0, 0, 0], ["Pd", "1c", 0, 0, 0.5], ["Pd", "1f", 0.5, 0.5, 0], ["Cu", "1h", 0.5, 0.5, 0.5], ["Cu", "2r", 0, 0.5, 0.2562], ["Zn", "2s", 0.5, 0, 0.2502]], "relaxed_in": "r²SCAN", "starting_structure": "a calculated one from the Alexandria database"}, "values": {"sites": {"Pd1": {"Vzz_1e21_V_per_m2": 5.48, "asymmetry": 0.83, "isotope": "105Pd", "quadrupole_coupling_size_MHz": 87.5, "highest_NQR_line_MHz": 23.8}, "Pd2": {"Vzz_1e21_V_per_m2": -3.55, "asymmetry": 0.79, "isotope": "105Pd", "quadrupole_coupling_size_MHz": 56.7, "highest_NQR_line_MHz": 15.5}, "Pd3": {"Vzz_1e21_V_per_m2": 6.4, "asymmetry": 0.38, "isotope": "105Pd", "quadrupole_coupling_size_MHz": 102, "highest_NQR_line_MHz": 29.8}, "Cu1": {"Vzz_1e21_V_per_m2": -2.69, "asymmetry": 0.75, "Vzz_axis": "along a", "isotope": "63Cu", "quadrupole_coupling_size_MHz": 14.3, "highest_NQR_line_MHz": 7.81}, "Cu2": {"Vzz_1e21_V_per_m2": 2.17, "asymmetry": 0.71, "Vzz_axis": "along a", "isotope": "63Cu", "quadrupole_coupling_size_MHz": 11.5, "highest_NQR_line_MHz": 6.22}, "Zn": {"Vzz_1e21_V_per_m2": 1.58, "asymmetry": 0.08, "isotope": "67Zn", "quadrupole_coupling_size_MHz": 4.65, "highest_NQR_line_MHz": 1.39}}}, "ground_state": {"method": "r²SCAN", "program": "our DFT code", "energy_above_hull_meV_per_atom": 40, "magnetic_order": "none"}, "notes_on_the_results": {"notes": ["By Löwdin's projections, Cu1's d orbitals hold 9.82 electrons, and dxy + dx²−y² − (dxz + dyz)/2 − dz² is 0.00, with z along the axis of Vzz; Cu2's d orbitals hold 9.81 electrons, and dxy + dx²−y² − (dxz + dyz)/2 − dz² is 0.00, with z along the axis of Vzz. These counts move charge from anions to cations, so they compare only between sites with like neighbours, and to about 0.03 electron. A positive imbalance makes Vzz more positive, but uneven p orbitals, which aren't counted, often outweigh it.", "The gradient at Pd1, Pd2 and Pd3 is what is left of large parts that cancel. In our repeats of gradients over 0.3 × 10²¹ V/m² that passed our other checks, our DFT code's and VASP's sizes differed by over a quarter at 3 of 36 sites of Pd and 12 of 55 of Pt.", "At Pd1, Pd2, Pd3 and Zn, a coarser mesh of k-points may change the gradient by up to a quarter, or by 0.04 × 10²¹ V/m² where it is small.", "Where the asymmetry is near 1, Vzz's sign and axis say little."]}, "run_times": {"this_property": ["Our DFT code, r²SCAN single point with electric field gradients, 2 runs (8 atoms): 20 s (1,728 k-points) and 30 s (3,744 k-points) on 16 vCPUs (AMD EPYC).", "Our DFT code, r²SCAN single point (8 atoms, 810 k-points): 24 s on 4 vCPUs (AMD EPYC).", "Together these used 15 vCPU-minutes."]}}